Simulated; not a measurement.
{"formula": "Ca4Cu3In", "space_group": "Pmm2", "property": "relaxed structure and formation energy", "method": {"name": "r²SCAN", "program": "dft", "known_error": "On alloys and other crystals with few anions or none in our tests, it missed measured formation enthalpies by 0.05 eV per atom and volumes by 1.5% on average. Its competing phases and elements may have used any of our builds. Put on one zero, their energies agreed within 0.13 meV per atom in nine of ten, but about one magnetic run in fifty ended in another state."}, "notes": ["A learned potential took the relaxation's first steps, and DFT finished it. No distortion of lower symmetry was looked for, except any that an order of spins or orbitals brings, so the crystal may be unstable against one.", "The hull is built from a list of measured and predicted phases of these elements, in the same method. Most of those were relaxed by a learned potential and then loosely by DFT, which in a few left the potential's cell as it was.", "In our tests the cohesive energies of 22 transition metals missed by 0.4 eV per atom on average, and a compound carries its elements' errors in proportion.", "The states at the Fermi level are averaged over about 0.1 eV.", "A label such as Ca1 counts that element's sites, in the structure's order.", "The formation energy is relative to fcc Ca, fcc Cu and tetragonal In.", "Our list of phases has no other structure of this formula, so none was compared."], "values": {"formation_energy_eV_per_atom": -0.178, "energy_above_hull_meV_per_atom": 77, "cohesive_energy_eV_per_atom": 2.98, "band_gap_eV": 0.0, "states_at_fermi_level_per_eV_per_atom": 0.61, "unenhanced_sommerfeld_coefficient_mJ_per_K2_per_mol_of_atoms": 1.44, "density_g_per_cm3": 3.79, "volume_Å3_per_atom": 25.48, "magnetic_order": "none", "dimensions_of_bonding": 3, "is_polar": true, "nearest_neighbours_Å": {"Cu–Cu": 2.49, "Cu–In": 2.67, "Ca–Cu": 2.96, "Ca–In": 3.19}, "neighbours": {"Ca1": "4 In at 3.19 Å, 3 Cu at 3.30 Å and 4 Ca at 3.85 Å", "Ca2": "5 Cu (4 at 3.16 and 1 at 3.22 Å), 2 In at 3.24 Å and 4 Ca at 3.79 Å", "Ca3": "7 Cu (2 at 2.97, 4 at 3.15 and 1 at 3.24 Å) and 6 Ca (2 at 3.72 and 4 at 3.79 Å)", "Ca4": "6 Cu (2 at 2.96 and 4 at 3.15 Å), 1 In at 3.42 Å and 6 Ca (2 at 3.72 and 4 at 3.85 Å)", "Cu1 and Cu2": "2 Cu at 2.49 Å (123° apart) and 7 Ca at 2.96 to 3.30 Å", "Cu3": "2 In at 2.67 Å (110° apart) and 7 Ca (4 at 3.16, 1 at 3.24 and 2 at 3.30 Å)", "In": "2 Cu at 2.67 Å (110° apart) and 7 Ca (4 at 3.19, 2 at 3.24 and 1 at 3.42 Å)"}, "lowest_mixture_of_other_formulas": [{"formula": "Ca8In3", "space_group": "P-1", "share_of_atoms": 0.458, "formation_energy_eV_per_atom": -0.423, "structure_is_from": "the Materials Project"}, {"formula": "CaCu5", "space_group": "P6/mmm", "share_of_atoms": 0.312, "formation_energy_eV_per_atom": -0.115, "structure_is_from": "the Materials Project"}, {"formula": "CaCu", "space_group": "P2_1/m", "share_of_atoms": 0.229, "formation_energy_eV_per_atom": -0.108, "structure_is_from": "the Materials Project"}], "energy_above_that_mixture_meV_per_atom": 77}, "structure": {"cell": {"a": 4.173, "b": 4.359, "c": 11.207}, "sites": [["Ca", "1a", 0, 0, 0], ["Ca", "1b", 0, 0.5, 0.3123], ["Ca", "1c", 0.5, 0, 0.5173], ["Ca", "1d", 0.5, 0.5, 0.7861], ["Cu", "1a", 0, 0, 0.7058], ["Cu", "1b", 0, 0.5, 0.5993], ["Cu", "1c", 0.5, 0, 0.2284], ["In", "1d", 0.5, 0.5, 0.0911]], "relaxed_in": "r²SCAN", "before_relaxation": {"source": "a calculated one from the Alexandria database", "space_group": "Pmm2", "cell": {"a": 4.109, "b": 4.46, "c": 11.247}, "sites": [["Ca", "1a", 0, 0, 0], ["Ca", "1b", 0, 0.5, 0.3119], ["Ca", "1c", 0.5, 0, 0.5162], ["Ca", "1d", 0.5, 0.5, 0.7864], ["Cu", "1a", 0, 0, 0.7092], ["Cu", "1b", 0, 0.5, 0.5958], ["Cu", "1c", 0.5, 0, 0.2266], ["In", "1d", 0.5, 0.5, 0.0894]]}}, "notes_on_the_results": {"notes": ["No lower state came from starting with parallel or opposed spins. The first, coarse run had moments, which died in the relaxation."]}, "run_times": {"relaxation_and_ground_state": ["The learned potential PET-MAD, first guess at the structure, which DFT may not use (8 atoms): 14 s on 4 vCPUs (AMD EPYC).", "r²SCAN single point, 11 runs (8 atoms): from 11 s (192 k-points, light settings) to 51 s (168 k-points, spin-polarised, light settings) on 4 vCPUs (AMD EPYC), summing to 5.7 min.", "r²SCAN single point, 2 runs (16 atoms, spin-polarised, light settings): 34 s (96 k-points) and 35 s (84 k-points) on 16 vCPUs (AMD EPYC).", "r²SCAN relaxation (8 atoms, 196 k-points, spin-polarised, 6 steps): 39 s on 16 vCPUs (AMD EPYC).", "r²SCAN single point with band energies (8 atoms, 240 k-points, bands at 207 k-points): 21 s on 16 vCPUs (AMD EPYC).", "Together these used 58 vCPU-minutes."]}}